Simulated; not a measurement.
{"formula": "SrAu2In4", "space_group": "Cmmm", "property": "Mössbauer parameters", "of": {"nucleus": "197Au"}, "method": {"name": "r²SCAN", "program": "dft", "known_error": "Those of linear gold(I) were 11 to 38% too small, and those of square-planar gold(III) up to 1.9 mm/s off, most of all where the measured one is near zero."}, "notes": ["Spin–orbit coupling is left out, which can move the gradients at and beside Au and In. In our tests it moved some heavy elements' by next to nothing, and Bi's in Bi₂Se₃ by over half.", "The line was fitted to shifts from −1.47 to +2.45 mm/s, so one outside that range may be further off."], "structure": {"cell": {"a": 4.486, "b": 17.555, "c": 4.449}, "sites": [["Sr", "2a", 0, 0, 0], ["Au", "4j", 0, 0.4229, 0.5], ["In", "4i", 0, 0.3174, 0], ["In", "4j", 0, 0.1769, 0.5]], "relaxed_in": "r²SCAN", "starting_structure": "a calculated one from the Alexandria database"}, "values": {"sites": {"Au": {"isomer_shift_mm_per_s": null, "quadrupole_splitting_mm_per_s": -2.14, "Vzz_1e21_V_per_m2": -20.2, "asymmetry": 0.04, "Vzz_axis": "along b (towards a neighbouring Au)"}}}, "ground_state": {"method": "r²SCAN", "program": "dft", "energy_above_hull_meV_per_atom": 79, "magnetic_order": "none"}, "notes_on_the_results": {"notes": ["The parameters are for atoms at rest. Velocities are for the γ ray of 77.3 keV. The splitting has the sign of eQVzz, for the ground level's tabulated quadrupole moment Q of +547 mb (Stone, IAEA, INDC(NDS)-0833, 2021).", "At Au the isomer shift comes out as +4.01 mm/s.", "By Löwdin's projections in the DFT code, Au's d orbitals hold 9.68 electrons, and dxy + dx²−y² − (dxz + dyz)/2 − dz² is 0.00, with z along the axis of Vzz. These counts move charge from anions to cations, so they compare only between sites with like neighbours, and to about 0.03 electron. A positive imbalance makes Vzz more positive, but uneven p orbitals, which aren't counted, often outweigh it.", "The isomer shift is against a source in Pt, from the density at the nucleus by a straight line that is fitted to the measured shifts of 12 sites. It misses those by nearly a fifth of their range, so the shift isn't given as a value.", "The remaining notes are on the crystal's structure and ground state.", "Another structure of this formula, one from Alexandria in space group Pnma, lies 70 meV per atom below the crystal."]}, "run_times": {"this_property": ["r²SCAN single point with electric field gradients (7 atoms, 2,400 k-points): 2.1 min on 4 vCPUs (Intel Xeon).", "r²SCAN single point with electric field gradients on a coarser k-mesh as a check (7 atoms, 1,050 k-points): 38 s on 4 vCPUs (Intel Xeon).", "r²SCAN single point (7 atoms, 512 k-points): 24 s on 4 vCPUs (AMD EPYC).", "Together these used 13 vCPU-minutes."]}}